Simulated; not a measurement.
{"material": "amorphous Si₄₂B₃₇Al₂₁ oxynitride with 47% N", "family": "silicate glasses and oxynitrides", "design": {"base": "Si", "second": "Al", "second_percent": 21, "third": "B", "third_percent": 37, "fourth": null, "fourth_percent": 0, "nitrogen": 47}, "nominal_atomic_percent": {"Al": 8.81, "B": 15.52, "N": 27.29, "O": 30.77, "Si": 17.61}, "method": "One cell of this glass, which learned potentials quenched from the melt and DFT then relaxed. One cell's values scatter about the glass's. Springs kept the hot anions from pairing. So fast a quench leaves more disorder than a real glass has, and the composition may really crystallise or unmix. VASP then calculated the cells in r²SCAN+rVV10 at one k-point, without spin. A cell counts as relaxed if no force is over 0.15 eV/Å. A learned potential proposes how the ions follow a strain or a field, and directions in which it slides are pinned. That can leave one cell's modulus a fifth too high. The moduli are Voigt's averages, an upper bound. Neighbours are counted within 1.32 times the cation's usual distance to its three nearest anions, and their means are over the cations. The mean bond length averages each kind of bond's median. The formation energy is from the elements' crystals and molecules, whose runs had their own cutoff and k-meshes, with no correction. The electrons' responses are plain r²SCAN's. The spectrum is of independent electrons on a finer mesh, with the empty bands raised by HSE06's shift. Tauc's line is fitted where α is 30,000 to 200,000 per cm, and no gap is given where it ends well below the cells' lowest transitions. The index is at 633 nm, from ε∞ in a finite field, with that spectrum's dispersion.", "check_against_measurements": {"summary": "Against measurements on dense films and bulk glasses of oxides and oxynitrides, this method's mean error, and its root-mean-square error in a change, were: density 1% low and 5% (45 cases); Young's modulus 18% low and 21% (29 cases); index 1% high and 3% (34 cases); dielectric constant κ 3% low and 37% (76 cases); Tauc gap 13% low and 23% (31 cases, and 1 with no value). Over amorphous materials of all sorts, they were 1% high and 2% for 50 bond lengths, and 1% high and 13% for 53 coordination numbers. No formation energy or thermal conductivity was compared.", "properties": {"density": {"bar": "met", "least_change_taken_as_resolved": "12%"}, "Young's modulus": {"bar": "missed, with an error in a change of 21% (23% among films), against a bar of 11% and 64% for predicting no change", "least_change_taken_as_resolved": "26%"}, "refractive index": {"bar": "missed, with an error in a change of 4.1% among films, against a bar of 3.5% and 19% for predicting no change", "least_change_taken_as_resolved": "7%"}, "dielectric constant κ": {"bar": "missed, with an error in a change of 37% (45% among films), against a bar of 15% and 90% for predicting no change", "least_change_taken_as_resolved": "57%"}, "Tauc gap": {"bar": "missed, with an error in a change of 23%, against a bar of 9% and 39% for predicting no change", "least_change_taken_as_resolved": "26%"}, "mean bond length": {"bar": "missed, with an error in a change of 2.7% among films, against a bar of 2% and 22% for predicting no change", "least_change_taken_as_resolved": "4%"}, "mean coordination number": {"bar": "missed, with an error in a change of 13% (15% among films), against a bar of 10% and 69% for predicting no change", "least_change_taken_as_resolved": "17%"}}}, "caution": "Some of these results are doubtful; see the notes after them.", "atoms_in_the_cell": {"Al": 8, "B": 15, "N": 27, "O": 30, "Si": 18}, "density_g_per_cm3": 2.633, "youngs_modulus_gpa": 148.605, "mean_coordination": 3.732, "mean_bond_length_angstrom": 1.643, "formation_energy_ev_per_atom": -1.912, "static_dielectric_constant": 6.39, "refractive_index": 1.767, "tauc_gap_ev": 5.086, "bulk_modulus_gpa": 103.412, "shear_modulus_gpa": 58.947, "electronic_dielectric_constant": 3.058, "hse06_gap_between_levels_at_gamma_ev": 5.039, "failures": [], "structure_from_the_learned_potential": {"cubic_cell_side_angstrom": 10.332, "positions_angstrom": {"Al": [[1.331, 0.923, 4.434], [5.439, 3.464, 5.056], [9.222, 3.813, 7.462], [4.467, 0.479, 4.206], [4.486, 3.301, 10.119], [1.016, 5.43, 8.6], [2.046, 9.12, 2.819], [6.681, 4.666, 7.275]], "B": [[2.425, 1.313, 6.693], [5.211, 6.253, 5.904], [7.691, 3.301, 2.986], [8.381, 8.71, 5.285], [10.208, 7.556, 6.856], [8.571, 1.902, 4.516], [2.288, 9.103, 0.396], [7.684, 1.266, 8.545], [5.121, 8.866, 6.194], [3.015, 2.669, 4.781], [4.318, 2.878, 7.247], [9.659, 0.286, 3.146], [3.02, 5.036, 1.564], [3.468, 5.764, 9.386], [9.767, 3.594, 10.308]], "N": [[7.312, 2.459, 1.887], [0.178, 3.73, 9.001], [5.427, 10.112, 5.582], [2.457, 8.98, 9.33], [1.675, 2.762, 4.137], [5.596, 0.39, 2.614], [6.322, 3.846, 3.366], [8.617, 0.216, 2.193], [2.826, 0.328, 7.636], [7.596, 0.709, 9.906], [4.893, 10.247, 9.854], [4.42, 2.137, 1.175], [3.214, 2.458, 6.259], [9.743, 2.207, 0.357], [6.81, 8.866, 1.141], [6.751, 8.208, 9.079], [0.072, 5.359, 4.352], [9.227, 7.601, 5.715], [7.547, 8.773, 3.96], [5.634, 3.274, 6.811], [4.334, 2.341, 4.059], [8.715, 2.095, 8.045], [5.692, 6.156, 7.224], [8.915, 3.123, 3.847], [4.884, 5.291, 4.944], [3.092, 9.713, 1.418], [4.651, 8.623, 7.508]], "O": [[9.112, 7.883, 10.304], [5.441, 7.658, 5.347], [5.684, 6.82, 2.862], [0.844, 6.298, 10.068], [7.1, 6.164, 0.534], [2.823, 10.194, 4.114], [0.626, 10.25, 3.05], [4.14, 4.857, 2.283], [10.038, 6.78, 2.138], [7.879, 4.759, 8.583], [0.039, 3.434, 6.196], [9.506, 0.855, 4.43], [6.682, 0.787, 7.713], [4.491, 6.651, 9.551], [2.729, 5.585, 8.308], [0.536, 8.675, 7.301], [0.474, 0.51, 8.874], [7.352, 1.65, 5.111], [1.79, 7.541, 3.553], [3.273, 4.791, 0.167], [7.614, 6.168, 4.28], [8.249, 4.848, 6.237], [1.834, 5.311, 2.125], [0.097, 6.289, 7.336], [8.114, 9.687, 6.178], [1.226, 0.919, 6.15], [6.102, 3.929, 10.164], [3.959, 2.848, 8.559], [1.147, 8.557, 1.042], [8.907, 4.483, 0.544]], "Si": [[4.388, 0.421, 1.118], [10.116, 1.939, 9.009], [8.352, 1.425, 0.973], [8.967, 5.953, 5.188], [6.88, 0.432, 6.152], [5.435, 7.356, 8.377], [5.562, 2.33, 2.455], [3.848, 9.739, 8.595], [1.421, 9.751, 8.137], [7.531, 7.657, 0.182], [6.489, 9.712, 9.947], [0.902, 6.266, 3.128], [0.237, 3.64, 4.618], [7.453, 4.755, 10.169], [6.606, 7.397, 4.044], [7.132, 9.74, 2.556], [5.287, 5.285, 3.299], [0.112, 7.324, 0.666]]}}, "structure_relaxed_by_dft": {"cubic_cell_side_angstrom": 10.317, "positions_angstrom": {"Al": [[1.3, 0.9, 4.43], [5.429, 3.467, 5.044], [9.217, 3.8, 7.448], [4.458, 0.485, 4.189], [4.473, 3.291, 10.096], [1.014, 5.422, 8.575], [2.054, 9.092, 2.819], [6.674, 4.647, 7.287]], "B": [[2.419, 1.329, 6.686], [5.188, 6.241, 5.9], [7.67, 3.304, 2.966], [8.373, 8.708, 5.282], [10.194, 7.555, 6.847], [8.567, 1.888, 4.509], [2.304, 9.077, 0.394], [7.681, 1.266, 8.535], [5.107, 8.862, 6.183], [3.004, 2.664, 4.759], [4.311, 2.881, 7.222], [9.647, 0.264, 3.144], [2.99, 5.009, 1.559], [3.463, 5.759, 9.367], [9.783, 3.599, 0.002]], "N": [[7.289, 2.472, 1.863], [0.191, 3.728, 8.996], [5.408, 10.103, 5.569], [2.464, 8.982, 9.314], [1.666, 2.731, 4.115], [5.588, 0.405, 2.597], [6.301, 3.864, 3.351], [8.603, 0.232, 2.203], [2.837, 0.343, 7.619], [7.604, 0.71, 9.895], [4.899, 10.249, 9.842], [4.386, 2.143, 1.173], [3.194, 2.477, 6.24], [9.758, 2.205, 0.377], [6.812, 8.865, 1.141], [6.742, 8.192, 9.07], [0.073, 5.345, 4.345], [9.218, 7.593, 5.71], [7.545, 8.763, 3.953], [5.64, 3.253, 6.794], [4.333, 2.341, 4.045], [8.712, 2.087, 8.036], [5.681, 6.139, 7.217], [8.899, 3.095, 3.826], [4.843, 5.289, 4.939], [3.112, 9.673, 1.421], [4.649, 8.618, 7.497]], "O": [[9.1, 7.883, 10.286], [5.448, 7.647, 5.342], [5.669, 6.824, 2.858], [0.835, 6.277, 10.051], [7.102, 6.156, 0.558], [2.816, 10.182, 4.107], [0.623, 10.185, 3.053], [4.098, 4.85, 2.3], [10.02, 6.783, 2.141], [7.882, 4.751, 8.585], [0.038, 3.426, 6.178], [9.52, 0.844, 4.434], [6.666, 0.785, 7.715], [4.484, 6.651, 9.544], [2.727, 5.582, 8.284], [0.53, 8.677, 7.291], [0.488, 0.513, 8.876], [7.341, 1.63, 5.089], [1.821, 7.501, 3.536], [3.263, 4.781, 0.163], [7.621, 6.154, 4.261], [8.233, 4.845, 6.237], [1.791, 5.259, 2.11], [0.105, 6.284, 7.319], [8.086, 9.672, 6.183], [1.218, 0.911, 6.15], [6.076, 3.945, 10.144], [3.948, 2.853, 8.536], [1.161, 8.532, 1.038], [8.898, 4.472, 0.564]], "Si": [[4.385, 0.424, 1.122], [10.108, 1.939, 9.01], [8.351, 1.431, 0.974], [8.964, 5.94, 5.188], [6.855, 0.441, 6.15], [5.428, 7.347, 8.36], [5.534, 2.349, 2.451], [3.856, 9.741, 8.581], [1.429, 9.747, 8.118], [7.519, 7.648, 0.188], [6.492, 9.705, 9.924], [0.898, 6.241, 3.123], [0.229, 3.623, 4.592], [7.447, 4.747, 10.17], [6.61, 7.385, 4.04], [7.118, 9.732, 2.559], [5.256, 5.295, 3.294], [0.112, 7.315, 0.663]]}}, "notes_on_the_results": {"known_limit": "Over the 6 cells of amorphous Si₄₂B₃₇Al₂₁ oxynitride with 47% N, 6 of the 92 B atoms have only two neighbours. The learned potential's fast quench often leaves such atoms, so boron's coordination here, and the properties that depend on it, needn't be a real glass's."}, "run_times": ["melt and quench on the learned potential PET-MAD-S 1.6 (with VASP's single points, to correct its pressure), 6 runs (98 to 100 atoms): 7,083 to 8,853 s each on 4 vCPUs (AMD EPYC).", "r²SCAN+rVV10 relaxation in VASP, 6 runs (98 to 100 atoms): 275 to 620 s each on 16 vCPUs (AMD EPYC, Intel Xeon).", "r²SCAN response to a field in VASP, 4 runs (98 to 100 atoms): 802 to 1,336 s each on 16 vCPUs (AMD EPYC).", "r²SCAN+rVV10 force constants in VASP, 4 runs (98 to 100 atoms): 413 to 585 s each on 16 vCPUs (AMD EPYC).", "r²SCAN+rVV10 elastic constants in VASP, 6 runs (98 to 100 atoms): 488 to 1,111 s each on 16 vCPUs (AMD EPYC, Intel Xeon).", "HSE06 levels in VASP, 4 runs (98 to 100 atoms): 80 to 176 s each on 16 vCPUs (AMD EPYC, Intel Xeon).", "r²SCAN optical spectrum in VASP, 4 runs (98 to 100 atoms): 319 to 733 s each on 16 vCPUs (AMD EPYC, Intel Xeon)."]}